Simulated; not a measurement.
{"formula": "SrSiF6", "space_group": "Fm-3m", "property": "band gap under pressure", "method": {"name": "r²SCAN, from cells of slightly less and more volume with the shape and atoms relaxed, at 0 K", "program": "dft", "known_error": "In our tests of r²SCAN on nine mostly stiff crystals without moments, the gap's dE/d ln V was on average 1.0 eV from the measured one and its dE/dP 7 meV per GPa, though a soft crystal's error per GPa can be many times that."}, "notes": ["The remaining notes are on the crystal's structure and ground state.", "The gap of a halide in r²SCAN is typically 25 to 35% too narrow, by our tests."], "structure": {"cell": {"a": 8.198}, "sites": [["Sr", "4a", 0, 0, 0], ["Si", "4b", 0.5, 0.5, 0.5], ["F", "24e", 0.2936, 0, 0]], "relaxed_in": "r²SCAN", "starting_structure": "a calculated one from the Open Quantum Materials Database"}, "values": {"gap_slope_with_pressure_meV_per_GPa": 67.4, "gap_slope_with_log_volume_eV": -3.93, "least_direct_gap_slope_with_log_volume_eV": -3.93, "hydrostatic_bulk_modulus_GPa": 58.3}, "ground_state": {"method": "r²SCAN", "program": "dft", "energy_above_hull_meV_per_atom": 42, "band_gap_eV": 7.97, "magnetic_order": "none"}, "notes_on_the_results": {"notes": ["With 2% less and more volume (steps of 0.02 in ln V), and the shape and atoms relaxed, the pressure changes by +1.24 and −1.10 GPa, which is a bulk modulus of 58.3 GPa.", "The r²SCAN gap changes by +78 meV when squeezed and by −80 meV when stretched, so dE/d ln V is −3.93 eV and dE/dP is 67.4 meV per GPa.", "The gap stays direct, so the least direct gap has nearly the same slope.", "The remaining notes are on the crystal's structure and ground state.", "The crystal lies 42 meV per atom above another structure of this formula, one built by analogy with a form of BaSiF₆, in space group R-3m."]}, "run_times": {"this_property": ["r²SCAN relaxation in a fixed cell, 3 runs (8 atoms, 7×7×7 k-mesh): from 9 s (1 step) to 16 s (3 steps) on 4 vCPUs (Intel Xeon), summing to 40 s.", "r²SCAN single point with band energies, 3 runs (8 atoms, 4×4×4 k-mesh, bands at 22 k-points): 3 s each on 4 vCPUs (AMD EPYC), summing to 9 s.", "Together these used 3.3 vCPU-minutes."]}}